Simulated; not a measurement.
{"formula": "PdAu3Al", "space_group": "C2/m", "property": "Mössbauer parameters", "of": {"nucleus": "197Au"}, "method": {"name": "r²SCAN", "program": "dft", "known_error": "Those of linear gold(I) were 11 to 38% too small, and those of square-planar gold(III) up to 1.9 mm/s off, most of all where the measured one is near zero."}, "notes": ["Spin–orbit coupling is left out, which can move the gradients at and beside Au. In our tests it moved some heavy elements' by next to nothing, and Bi's in Bi₂Se₃ by over half."], "values": {"sites": {"Au1": {"isomer_shift_mm_per_s": null, "quadrupole_splitting_mm_per_s": -1.67, "Vzz_1e21_V_per_m2": -15.6, "asymmetry": 0.22, "Vzz_axis": "towards a neighbouring Pd"}, "Au2": {"isomer_shift_mm_per_s": null, "quadrupole_splitting_mm_per_s": -0.73, "Vzz_1e21_V_per_m2": -6.48, "asymmetry": 0.66, "Vzz_axis": "at 48° to its shortest bond (to Al)"}, "Au3": {"isomer_shift_mm_per_s": null, "quadrupole_splitting_mm_per_s": 0.85, "Vzz_1e21_V_per_m2": 7.63, "asymmetry": 0.55, "Vzz_axis": "at 34° to its shortest bond (to Al)"}}}, "structure": {"cell": {"a": 12.047, "b": 2.94, "c": 9.361, "beta": 98.55}, "sites": [["Pd", "4i", 0.041, 0, 0.162], ["Au", "4i", 0.1161, 0, 0.4601], ["Au", "4i", 0.2549, 0, 0.7317], ["Au", "4i", 0.3504, 0, 0.0401], ["Al", "4i", 0.4364, 0, 0.3185]], "relaxed_in": "r²SCAN", "starting_structure": "a calculated one from the Alexandria database"}, "ground_state": {"method": "r²SCAN", "program": "dft", "energy_above_hull_meV_per_atom": 52, "magnetic_order": "none"}, "notes_on_the_results": {"notes": ["The parameters are for atoms at rest. Velocities are for the γ ray of 77.3 keV. The splitting has the sign of eQVzz, for the ground level's tabulated quadrupole moment Q of +547 mb (Stone, IAEA, INDC(NDS)-0833, 2021). A site's number counts its element's sites in the structure's order.", "At Au1 the isomer shift comes out as +1.77 mm/s.", "At Au2 the isomer shift comes out as +0.74 mm/s.", "At Au3 the isomer shift comes out as +0.50 mm/s.", "By Löwdin's projections in the DFT code, Au1's d orbitals hold 9.67 electrons, and dxy + dx²−y² − (dxz + dyz)/2 − dz² is +0.03, with z along the axis of Vzz; Au2's d orbitals hold 9.71 electrons, and dxy + dx²−y² − (dxz + dyz)/2 − dz² is +0.02, with z along the axis of Vzz; Au3's d orbitals hold 9.74 electrons, and dxy + dx²−y² − (dxz + dyz)/2 − dz² is +0.02, with z along the axis of Vzz. These counts move charge from anions to cations, so they compare only between sites with like neighbours, and to about 0.03 electron. A positive imbalance makes Vzz more positive, but uneven p orbitals, which aren't counted, often outweigh it.", "The isomer shift is against a source in Pt, from the density at the nucleus by a straight line that is fitted to the measured shifts of 12 sites. It misses those by nearly a fifth of their range, so the shift isn't given as a value."]}, "run_times": {"this_property": ["r²SCAN single point with electric field gradients (10 atoms, 2,700 k-points): 88 s on 16 vCPUs (Intel Xeon).", "r²SCAN single point with electric field gradients on a coarser k-mesh as a check (10 atoms, 1,440 k-points): 49 s on 16 vCPUs (Intel Xeon).", "r²SCAN single point (10 atoms, 648 k-points): 16 s on 16 vCPUs (AMD EPYC).", "Together these used 41 vCPU-minutes."]}}